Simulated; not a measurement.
{"formula": "Ca2AuSi", "space_group": "R3m", "property": "magnetic moments under pressure", "method": {"name": "r²SCAN+rVV10, from cells of slightly less and more volume with the shape and atoms relaxed, at 0 K", "program": "dft", "known_error": "In our tests of r²SCAN on three strongly magnetic metals, the net moment's fall with pressure was within 12% of the measured one in two of them, but three times too small in YFe₂, and in 29 crystals whose d ln m/d ln V was 1 or more, another meta-GGA found no magnetic order in half, and typically differed by a factor of two in the rest."}, "notes": ["Its molecules, chains or layers are only weakly bound to one another, so the modulus, and any slope per GPa, is rough.", "The values leave out spin–orbit coupling."], "caution": "The crystal's structure or ground state is in some doubt; see the notes after the results.", "values": {"log_moment_slope_with_log_volume": null, "hydrostatic_bulk_modulus_GPa": 27.1}, "structure": {"cell": {"a": 4.267, "c": 22.226}, "sites": [["Ca", "3a", 0, 0, 0], ["Ca", "3a", 0, 0, 0.1735], ["Au", "3a", 0, 0, 0.4191], ["Si", "3a", 0, 0, 0.7547]], "relaxed_in": "r²SCAN+rVV10", "starting_structure": "a guess, made by putting other elements into a known structure and scaling its cell"}, "ground_state": {"method": "r²SCAN+rVV10", "program": "dft", "energy_above_hull_meV_per_atom": 162, "magnetic_order": "ferromagnetic", "kind_of_order_is_decided_in_this_method": false}, "notes_on_the_results": {"notes": ["With 2% less and more volume (steps of 0.02 in ln V), and the shape and atoms relaxed, in the same magnetic order, the pressure changes by +0.53 and −0.56 GPa, which is a bulk modulus of 27.1 GPa. Each 1% of volume changes a by 0.08% and c by 0.84%.", "The moments are lost when stretched, so no slope is given. From the squeezed cell to the stretched one, the integral of the spin density's size is 0.137, 0.091 and 0.000 μB per atom.", "The remaining notes are on the crystal's structure and ground state.", "The magnetic order is undecided, since the lowest states are too close to rank with confidence. DFT often gives a metal weak moments that the real one lacks, so this one's may not be real."]}, "run_times": {"this_property": ["r²SCAN+rVV10 relaxation in a fixed cell, 10 runs (4 atoms, 2,048 k-points, spin-polarised): from 40 s (1 step) to 3.8 min (3 steps) on 16 vCPUs, summing to 18 min."]}}